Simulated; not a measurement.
{"film": "amorphous In–Zn oxide (In:Zn = 1:2)", "defect": "one added H", "series": "Added H atoms in amorphous In–Zn oxide (In:Zn = 1:2), from site to site", "method": "Plane-wave PAW DFT in our DFT code, at the one k-point (¼, ¼, ¼) and at the film's own fixed lattice. r²SCAN found the structures, with the middle of a smooth cutoff at 330 eV in the searches and then at 540 eV. HSE06, DD-PBE0 and HISS are single points at those structures, at 510 eV. DD-PBE0 has 1/ε∞ = 0.249 of exact exchange, by the film's calculated ε∞, and HISS is a double range-separated hybrid. An even number of electrons was relaxed without spin, and then tested for a lower magnetic state in r²SCAN, but in the hybrids only at saddles with a narrow gap. \"HSE06, relaxed\" is no single point, but has each structure converged again in HSE06. At each charge DFT relaxed starting structures about the site, and for a full shell that stayed there a learned potential proposed more. The lowest form at the site was taken, which needn't be the lowest in the cell. Where hops were searched, it then settled, step by step, into any lower minimum that it reaches with its electrons kept, either over less than 0.2 eV or, if that minimum is no hop away, by a way no higher than its lowest hop. Values are for the settled form unless they say otherwise. H was searched throughout one sphere, of radius 3.5 Å about an O, so its forms lie at different places. At +1 it's a hydroxyl. At −1 it was searched as H⁻ on metal, and separately as a hydroxyl beside two electrons that metals trap within 4.2 Å of the H, and a level takes the lower of those in each method unless it says otherwise. That second search mostly began by drawing two metals together as the O between them made way. It had no learned potential, hops or settling, so how fast its form arises is unknown, and charge 0 wasn't started from it. A hop moves an O or H by over 1.5 Å to another site, or changes what an H is bonded to. It keeps any trapped electrons at every minimum and saddle on its way, and in r²SCAN has a barrier back of at least 0.15 eV. Its barrier is r²SCAN's highest saddle over the start, with no zero-point energy or correction for images. Where it has several, those within 0.1 eV of that one were tested too, and some lower ones, as where its prefactor is large. Its rate adds the waiting time over any of them that lengthens the wait by a quarter or more in some method. An untested one may still be the slowest. A rate is along that one way, and counts no time in any minimum but the start. A hop's end may fall further. A single hop may be undone, so these aren't the activation energies of diffusion. Climbing-image nudged elastic bands (NEBs) ran towards the likeliest neighbouring minima. A saddle was sought at each hump, and any that converged was relaxed down both sides, until saddles, or NEBs with no hump, joined the two ends, or a few rounds had run. The lowest hops found are given, with each sort of end in turn. Rates are from harmonic transition-state theory with quantum modes and no thermal expansion, times Skodje and Truhlar's tunnelling factor for a parabolic barrier. A prefactor is one saddle's rate divided by exp(−barrier/kT), so it includes the zero-point energy, which the barrier leaves out. Every method's rate has r²SCAN's prefactor, in which any other mode within 15 cm⁻¹ of zero counts as 15. The modes are the whole cell's, at the lower cutoff. Structures and charges are r²SCAN's. In, Ga and Zn count as bonded to O within 2.65, 2.35 and 2.5 Å, and to H within 2.45, 2.2 and 2.25. A bond to O is broken or made if it passes that by 0.15 Å on both sides. Coordinates are in Å from the O, the vacant site, the H or the middle of two H.", "film's_making": "The film is modelled by 7 cubic, periodic and stoichiometric cells of 156 atoms, with no surface and no hydrogen of their own. A learned potential cooled each from a melt, at 10 K/ps from 1,900 to 700 K, at no pressure. 1 more of this film's cells was dropped for beginning to crystallise. r²SCAN relaxed the cells to zero pressure, though a cube keeps a shear stress of about 1 GPa, and aged them: it put a vacancy (neutral, and +2) or a proton at each O, or a hydride beside each metal atom, relaxed, undid that and relaxed again, and kept any form that was over 0.04 eV lower with no O–O or metal–metal bond. A wider search can still find lower ones. A sputtered or ALD film isn't made so, and its structure may differ.", "known_errors": "At 34 sites r²SCAN's search was repeated with twice the effort and another seed. Of their 50 lowest barriers, 37 stayed within 0.05 eV. The rest moved by a median of 24%, and three several-fold, mostly as the defect began in another form. At the full cutoff and with opposite finite differences, 12 hops' r²SCAN prefactors moved by 0.08 of a decade (root mean square; 20%), but the harmonic approximation itself wasn't tested. Converged again in cells eight times as large, in r²SCAN at the lower cutoff, 61 barriers moved by 0.10 eV (root mean square; 12% of their mean), and most where the defect rearranges the film widely. Nine more had saddles whose filled level lay over r²SCAN's conduction edge or within 0.3 eV of it, and at least four of those ionised. Even with their electrons kept at the defect, the nine fell by 25% on average (17% in HSE06 at those structures), and two by over 75%. At the same structures, 31 r²SCAN barriers differed in VASP by 0.05 eV (root mean square; 6%). Against the RPA at the same structures, 36 barriers of defects with H were on average 12% lower in r²SCAN, and 7 to 8% in HSE06 and DD-PBE0, while HISS's scattered by 12%. For 24 of bare vacancies, the root mean square difference was 5% in HSE06 and DD-PBE0, 10% in r²SCAN and 14% in HISS. ", "lab_check": "We found no measurement of single hops in a film, or of H⁻'s, so only H⁺'s long-range diffusion was tested. For H⁺ in crystalline In₂O₃, HSE06's diffusivity at 450 °C was 6 times the measured one, within our bar of 30 times, but its activation energy was 44% (0.21 eV) too high, which misses our bar of 25%. In amorphous InGaZnO₄, HSE06's diffusivity (a geometric mean of eight cells) was off from four measured ones by a factor of 12 (from the logarithms' root mean square), within the bar of 30, being about 12 times too low at 100 °C and 19 times too high at 400. Its activation energy was 54% (0.44 eV) over the slope through those four, which misses the bar of 25%, and the other methods' were 46 to 68% over. The search was widened after the first comparison, in which HSE06 had a factor of 14 and 61%. The four are from one study, by way of a later paper's figure, of films rich in H whose ratio we took to be 1:1:1, and don't lie on one line: deuterium's slope up to 200 °C is 0.89 eV, and H's from 300 °C is 1.29. In crystalline ZnO, where we set no bar as measured slopes disagree, HSE06's diffusivity at 300 °C was about 85 times two measured ones, which traps may lower. Models of films' anneals and transistors' drift that were built on like calculations have missed their tests against measurements.", "cell": {"atoms": "In24 Zn48 O84", "side_Å": 12.53, "film's_density_g/cm³": 6.17}, "site": "cell 2, site 94, an O that was chosen at random, apart from its cell's others", "charges": [{"charge": "+1", "start": {"hydrogen_is": "a hydroxyl", "hydrogen": [{"nearest_O_Å": 0.989, "next_O_Å": 1.83, "between_those_O_Å": 2.8, "nearest_O's_metals": "Zn at 1.99 Å (4 O), Zn at 2.13 Å (4 O), In at 2.29 Å (6 O)", "Bader_charge_e": 0.62}]}, "search": "19 relaxations at neighbouring places, 33 NEBs and 42 saddles", "hops": [{"hop": "the proton moves to another O", "saddles_on_the_way": 1, "H_moves_Å": [1.67], "film's_change": {"furthest_move": "O by 1.06 Å", "move_over_0.5_Å": "1 O", "bonds_broken": "1 In–O and 2 Zn–O"}, "saddle": {"its_unstable_mode_moves_most": "H", "hydrogen": [{"nearest_O_Å": 1.204, "next_O_Å": 1.28, "between_those_O_Å": 2.47, "nearest_O's_metals": "Zn at 1.96 Å (4 O), Zn at 2.01 Å (4 O), Zn at 2.02 Å (4 O)", "Bader_charge_e": 0.62}], "atoms_within_3.5_Å_of_the_moving_H_xyz": "H 0.00 0.00 0.00; O -0.08 1.11 0.47; O -0.05 -1.06 -0.72; Zn -1.97 0.95 0.97; Zn 1.96 -0.98 -1.00; Zn -1.84 -0.90 -1.41; Zn 0.70 2.33 -0.92; O 0.45 -1.60 2.32; O 2.88 -0.59 0.59; Zn 0.45 2.09 2.15; O -2.91 0.96 -0.74; O -0.42 2.00 -2.52; O -2.49 -0.58 2.10; O 2.09 0.12 -2.61", "imaginary_wavenumber_cm⁻¹": 1023}, "end": {"hydrogen_is": "a hydroxyl", "hydrogen": [{"nearest_O_Å": 0.984, "next_O_Å": 2.02, "between_those_O_Å": 2.9, "nearest_O's_metals": "Zn at 2.00 Å (4 O), Zn at 2.03 Å (4 O), Zn at 2.09 Å (4 O)", "Bader_charge_e": 0.61}]}, "end_over_the_start_eV": {"r²SCAN": 0.37, "HSE06": 0.34, "DD-PBE0": 0.33, "HISS": 0.26, "HSE06, relaxed": 0.34}, "barrier_eV": {"r²SCAN": 0.57, "HSE06": 0.54, "DD-PBE0": 0.54, "HISS": 0.52, "HSE06, relaxed": 0.55}, "barrier's_range_across_methods": {"eV": 0.05, "percent_of_their_mean": 10}, "zero-point_change_eV": -0.13, "rates": {"100 °C": {"prefactor_THz": 1000.0, "log10_of_the_rate_per_second": {"r²SCAN": 7.3, "HSE06": 7.7, "DD-PBE0": 7.7, "HISS": 8.0, "HSE06, relaxed": 7.6}, "range_in_decades": 0.7, "H's_rate_over_D's": 4.6}, "250 °C": {"prefactor_THz": 290.0, "log10_of_the_rate_per_second": {"r²SCAN": 9.0, "HSE06": 9.3, "DD-PBE0": 9.2, "HISS": 9.5, "HSE06, relaxed": 9.2}, "range_in_decades": 0.5, "H's_rate_over_D's": 3.0}, "400 °C": {"prefactor_THz": 150.0, "log10_of_the_rate_per_second": {"r²SCAN": 9.9, "HSE06": 10.2, "DD-PBE0": 10.1, "HISS": 10.3, "HSE06, relaxed": 10.1}, "range_in_decades": 0.4, "H's_rate_over_D's": 2.4}}}, {"hop": "the proton moves to another O", "saddles_on_the_way": 1, "H_moves_Å": [1.7], "film's_change": {"furthest_move": "Zn by 1.24 Å", "move_over_0.5_Å": "4 Zn and 4 O", "bonds_broken": "2 In–O and 4 Zn–O", "bonds_made": "2 In–O and 3 Zn–O"}, "saddle": {"its_unstable_mode_moves_most": "H", "hydrogen": [{"nearest_O_Å": 1.221, "next_O_Å": 1.23, "between_those_O_Å": 2.45, "nearest_O's_metals": "In at 2.16 Å (5 O), In at 2.19 Å (5 O), Zn at 2.20 Å (5 O)", "Bader_charge_e": 0.6}], "atoms_within_3.5_Å_of_the_moving_H_xyz": "H 0.00 0.00 0.00; O -0.51 -0.91 0.63; O 0.49 0.85 -0.74; Zn -1.12 0.81 -1.92; In 1.20 -1.19 -1.75; In 1.32 -1.18 1.81; Zn -2.46 0.08 0.84; Zn -0.66 2.58 0.19; O 1.26 0.84 2.35; O 2.01 -2.05 -0.01; O -1.72 1.76 1.70; O -2.78 0.32 -1.08; O -0.55 -0.95 -2.83; Zn 2.53 1.42 -1.07; In -1.51 -2.82 0.65", "imaginary_wavenumber_cm⁻¹": 920}, "end": {"hydrogen_is": "a hydroxyl", "hydrogen": [{"nearest_O_Å": 0.992, "next_O_Å": 1.73, "between_those_O_Å": 2.72, "nearest_O's_metals": "In at 2.16 Å (5 O), In at 2.20 Å (5 O), Zn at 2.36 Å (5 O)", "Bader_charge_e": 0.6}]}, "end_over_the_start_eV": {"r²SCAN": 0.58, "HSE06": 0.6, "DD-PBE0": 0.6, "HISS": 0.55, "HSE06, relaxed": 0.6}, "barrier_eV": {"r²SCAN": 0.76, "HSE06": 0.81, "DD-PBE0": 0.81, "HISS": 0.82, "HSE06, relaxed": 0.81}, "barrier's_range_across_methods": {"eV": 0.07, "percent_of_their_mean": 8}, "zero-point_change_eV": -0.12, "rates": {"100 °C": {"prefactor_THz": 390.0, "log10_of_the_rate_per_second": {"r²SCAN": 4.4, "HSE06": 3.7, "DD-PBE0": 3.7, "HISS": 3.5, "HSE06, relaxed": 3.7}, "range_in_decades": 0.9, "H's_rate_over_D's": 4.0}, "250 °C": {"prefactor_THz": 130.0, "log10_of_the_rate_per_second": {"r²SCAN": 6.8, "HSE06": 6.3, "DD-PBE0": 6.3, "HISS": 6.2, "HSE06, relaxed": 6.3}, "range_in_decades": 0.6, "H's_rate_over_D's": 2.8}, "400 °C": {"prefactor_THz": 72.0, "log10_of_the_rate_per_second": {"r²SCAN": 8.2, "HSE06": 7.8, "DD-PBE0": 7.8, "HISS": 7.7, "HSE06, relaxed": 7.8}, "range_in_decades": 0.5, "H's_rate_over_D's": 2.3}}}, {"hop": "the proton moves to another O", "saddles_on_the_way": 5, "at_the_highest": "a rearrangement on the way", "H_moves_Å": [3.79], "film's_change": {"furthest_move": "Zn by 1.25 Å", "move_over_0.5_Å": "3 Zn and 3 O", "bonds_broken": "1 In–O and 7 Zn–O", "bonds_made": "2 In–O and 2 Zn–O"}, "saddle": {"its_unstable_mode_moves_most": "Zn", "hydrogen": [{"nearest_O_Å": 0.97, "next_O_Å": 2.46, "between_those_O_Å": 3.39, "nearest_O's_metals": "Zn at 2.04 Å (4 O), Zn at 2.06 Å (4 O), In at 2.32 Å (5 O)", "Bader_charge_e": 0.56}], "moving_O's_metals": "Zn at 1.90 Å (4 O), Zn at 1.96 Å (4 O), In at 2.20 Å (6 O)", "atoms_within_3.5_Å_of_the_moving_O_xyz": "O 0.00 0.00 0.00; Zn 0.30 -1.86 0.26; Zn 0.86 0.28 -1.73; In 0.06 0.35 2.17; Zn -2.65 0.12 0.30; O -2.12 0.76 1.96; O -0.06 -1.90 2.34; O 2.20 0.30 2.34; O 2.50 1.56 -1.38; O -0.42 -1.67 -2.76; O 2.29 -1.16 -2.06; In 3.01 1.23 0.64; O -2.88 -1.37 -0.93; Zn -1.09 2.55 -1.88; O -2.73 1.73 -0.97", "imaginary_wavenumber_cm⁻¹": 87}, "end": {"hydrogen_is": "a hydroxyl", "hydrogen": [{"nearest_O_Å": 0.973, "next_O_Å": 2.3, "between_those_O_Å": 3.27, "nearest_O's_metals": "Zn at 2.06 Å (4 O), Zn at 2.07 Å (4 O), In at 2.33 Å (5 O)", "Bader_charge_e": 0.56}]}, "end_over_the_start_eV": {"r²SCAN": 0.91, "HSE06": 1.1, "DD-PBE0": 1.09, "HISS": 1.24}, "barrier_eV": {"r²SCAN": 1.08, "HSE06": 1.27, "DD-PBE0": 1.26, "HISS": 1.39, "HSE06, relaxed": 1.25}, "barrier's_range_across_methods": {"eV": 0.31, "percent_of_their_mean": 25}, "zero-point_change_eV": -0.05, "rates": {"100 °C": {"prefactor_THz": 38.0, "log10_of_the_rate_per_second": {"r²SCAN": -0.9, "HSE06": -3.5, "DD-PBE0": -3.4, "HISS": -5.2, "HSE06, relaxed": -3.4}, "range_in_decades": 4.2, "H's_rate_over_D's": 1.0}, "250 °C": {"prefactor_THz": 34.0, "log10_of_the_rate_per_second": {"r²SCAN": 3.2, "HSE06": 1.3, "DD-PBE0": 1.4, "HISS": 0.2, "HSE06, relaxed": 1.4}, "range_in_decades": 3.0, "H's_rate_over_D's": 1.0}, "400 °C": {"prefactor_THz": 33.0, "log10_of_the_rate_per_second": {"r²SCAN": 5.5, "HSE06": 4.0, "DD-PBE0": 4.1, "HISS": 3.1, "HSE06, relaxed": 4.1}, "range_in_decades": 2.3, "H's_rate_over_D's": 1.0}}, "notes": ["At the end, relaxing in HSE06 led to another structure, with a move of 0.6 Å, so that has no value."]}]}, {"charge": "−1", "start": {"hydrogen_is": "H on metal", "hydrogen": [{"nearest_O_Å": 2.54, "its_metals": "Zn at 1.63 Å (3 O), Zn at 1.84 Å (4 O)", "Bader_charge_e": -0.43}]}, "search": "43 relaxations at neighbouring places, 33 NEBs and 41 saddles", "ionising": "It can give electrons to the conduction band, as it becomes a hydroxyl. In r²SCAN the lowest such way found has its top 1.10 eV over the start. That is only an upper bound, and has no rate, since the band lies well over its true edge at this k-point.", "hops": [{"hop": "H moves among the metals", "saddles_on_the_way": 1, "H_moves_Å": [2.72], "film's_change": {"furthest_move": "O by 1.25 Å", "move_over_0.5_Å": "4 O and 1 Zn", "bonds_broken": "2 In–O and 3 Zn–O", "bonds_made": "4 Zn–O"}, "saddle": {"its_unstable_mode_moves_most": "O", "hydrogen": [{"nearest_O_Å": 2.357, "its_metals": "Zn at 1.73 Å (3 O), Zn at 1.87 Å (4 O), In at 2.29 Å (5 O)", "Bader_charge_e": -0.47}], "moving_O's_metals": "Zn at 1.96 Å (4 O), Zn at 1.98 Å (3 O), In at 2.17 Å (5 O), Zn at 2.33 Å (4 O)", "atoms_within_3.5_Å_of_the_moving_O_xyz": "O 0.00 0.00 0.00; Zn 1.66 0.73 -0.73; Zn -0.25 -1.18 1.57; In -1.38 0.45 -1.61; Zn 0.15 -2.03 -1.14; H 0.40 -2.49 0.66; Zn -1.18 1.89 1.43; O 0.51 1.13 -2.42; O -2.53 1.54 -0.21; O -1.60 -1.54 -2.13; O -2.15 -1.77 1.64; O 2.52 2.12 0.22; O 0.86 -0.97 3.09", "imaginary_wavenumber_cm⁻¹": 187}, "end": {"hydrogen_is": "H on metal", "hydrogen": [{"nearest_O_Å": 2.603, "its_metals": "Zn at 1.69 Å (3 O), In at 1.83 Å (4 O)", "Bader_charge_e": -0.43}]}, "end_over_the_start_eV": {"r²SCAN": 0.07, "HSE06": 0.09, "DD-PBE0": 0.09, "HISS": 0.16}, "barrier_eV": {"r²SCAN": 0.6, "HSE06": 0.64, "DD-PBE0": 0.64, "HISS": 0.76, "HSE06, relaxed": 0.65}, "barrier's_range_across_methods": {"eV": 0.16, "percent_of_their_mean": 24}, "zero-point_change_eV": -0.06, "rates": {"100 °C": {"prefactor_THz": 72.0, "log10_of_the_rate_per_second": {"r²SCAN": 5.8, "HSE06": 5.2, "DD-PBE0": 5.2, "HISS": 3.6, "HSE06, relaxed": 5.1}, "range_in_decades": 2.2, "H's_rate_over_D's": 1.2}, "250 °C": {"prefactor_THz": 57.0, "log10_of_the_rate_per_second": {"r²SCAN": 8.0, "HSE06": 7.6, "DD-PBE0": 7.6, "HISS": 6.5, "HSE06, relaxed": 7.5}, "range_in_decades": 1.5, "H's_rate_over_D's": 1.1}, "400 °C": {"prefactor_THz": 51.0, "log10_of_the_rate_per_second": {"r²SCAN": 9.2, "HSE06": 8.9, "DD-PBE0": 8.9, "HISS": 8.0, "HSE06, relaxed": 8.8}, "range_in_decades": 1.2, "H's_rate_over_D's": 1.1}}, "notes": ["At the end, relaxing in HSE06 led to another structure, with a move of 0.6 Å, so that has no value."]}, {"hop": "H moves among the metals", "saddles_on_the_way": 7, "H_moves_Å": [2.77], "film's_change": {"furthest_move": "O by 1.41 Å", "move_over_0.5_Å": "6 O, 4 Zn and 1 In", "bonds_broken": "7 Zn–O", "bonds_made": "2 In–O and 5 Zn–O"}, "saddle": {"its_unstable_mode_moves_most": "H", "hydrogen": [{"nearest_O_Å": 2.142, "its_metals": "Zn at 1.56 Å (3 O)", "Bader_charge_e": -0.37}], "atoms_within_3.5_Å_of_the_moving_H_xyz": "H 0.00 0.00 0.00; Zn -0.34 1.05 -1.11; O 1.61 -1.35 0.42; Zn 1.51 -0.97 -1.55; O -1.41 -0.51 2.05; O -2.23 0.37 -1.21; Zn -2.45 -0.67 0.46; In 0.80 -0.91 2.41; Zn -1.01 1.51 2.16; O 0.21 2.83 -0.73; O 0.86 0.69 -2.73; O 0.64 1.12 2.97; Zn 1.12 -3.16 0.51; Zn -2.11 -1.39 -2.30; O -2.27 -2.47 -0.73; O 3.20 0.32 -1.27", "imaginary_wavenumber_cm⁻¹": 277}, "end": {"hydrogen_is": "H on metal", "hydrogen": [{"nearest_O_Å": 2.491, "its_metals": "Zn at 1.67 Å (3 O), Zn at 1.76 Å (4 O)", "Bader_charge_e": -0.43}]}, "end_over_the_start_eV": {"r²SCAN": 0.7, "HSE06": 0.81, "DD-PBE0": 0.81, "HISS": 1.01, "HSE06, relaxed": 0.82}, "barrier_eV": {"r²SCAN": 1.02, "HSE06": 1.12, "DD-PBE0": 1.13, "HISS": 1.3, "HSE06, relaxed": 1.13}, "barrier's_range_across_methods": {"eV": 0.27, "percent_of_their_mean": 24}, "zero-point_change_eV": -0.08, "rates": {"100 °C": {"prefactor_THz": 51.0, "log10_of_the_rate_per_second": {"HSE06": -1.4, "DD-PBE0": -1.5, "HISS": -3.8, "HSE06, relaxed": -1.6}, "range_in_decades": 2.4, "H's_rate_over_D's": 1.4}, "250 °C": {"prefactor_THz": 38.0, "log10_of_the_rate_per_second": {"HSE06": 2.8, "DD-PBE0": 2.7, "HISS": 1.1, "HSE06, relaxed": 2.6}, "range_in_decades": 1.7, "H's_rate_over_D's": 1.3}, "400 °C": {"prefactor_THz": 34.0, "log10_of_the_rate_per_second": {"HSE06": 5.1, "DD-PBE0": 5.1, "HISS": 3.8, "HSE06, relaxed": 5.0}, "range_in_decades": 1.3, "H's_rate_over_D's": 1.3}}, "notes": ["At the saddle, in r²SCAN, the highest filled level lies over the conduction edge or within 0.3 eV of it, so in a larger cell the band may take its electrons.", "At the end, in r²SCAN, the highest filled level lies over the conduction edge or within 0.3 eV of it, so in a larger cell the band may take its electrons."]}]}], "note_on_the_runs": "A run of rough relaxations has up to four, with the time of all and the steps of the longest.", "run_times": ["rough r²SCAN relaxations of a search, in our DFT code, 17 runs (157 atoms): 134 to 2,019 s each on 4 vCPUs (AMD EPYC, Intel Xeon).", "rough r²SCAN bands, with their saddles and descents, in our DFT code, 44 runs (157 atoms): 81 to 4,204 s each on 8 vCPUs (AMD EPYC, Intel Xeon).", "r²SCAN saddle search and single point, in our DFT code, 6 runs (157 atoms): 188 to 2,337 s each on 8 vCPUs (AMD EPYC, Intel Xeon).", "single points in HSE06, DD-PBE0, HISS, with the search for lower states, in our DFT code, 10 runs (157 atoms): 38 to 103 s each on one H100.", "HSE06 saddle search and single point, in our DFT code, 5 runs (157 atoms): 26 to 33 s each on one H100.", "r²SCAN relaxation and single point, in our DFT code, 5 runs (157 atoms): 155 to 316 s each on 8 vCPUs (AMD EPYC, Intel Xeon).", "HSE06 relaxation and single point, in our DFT code, 5 runs (157 atoms): 22 to 30 s each on one H100.", "the whole cell's rough r²SCAN force constants, by finite differences, in our DFT code, 8 runs (157 atoms): 163 to 201 s each on one H100.", "rough r²SCAN bands, with their saddles and descents, in our DFT code, 22 runs (157 atoms): 216 to 2,466 s each on 4 vCPUs (AMD EPYC, Intel Xeon).", "single points in r²SCAN, HSE06, DD-PBE0, HISS, with the search for lower states, in our DFT code, 2 runs (157 atoms): 36 to 49 s each on one H100."]}